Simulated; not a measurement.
{"formula": "SrCaSi", "space_group": "Pnma", "property": "point defect", "of": {"defect": "interstitial Si"}, "method": {"name": "r²SCAN supercell at one k-point, searched from several starting structures in PBEsol, corrected for its size, and set against HSE06's band edges", "program": "VASP 6.6.1, with our DFT code for the band edges and the permittivity, and pydefect 0.10.1 for the correction", "known_error": "This sort of defect wasn't checked systematically, but donors' levels deeper than 0.1 eV were 0.4 eV from measured ones on average, and anion vacancies' 0.6 eV; formation energies were 0.5 eV off for Schottky and Frenkel pairs, nearly all in halides, and a like calculation of neutral oxygen vacancies was 0.8 eV off."}, "notes": ["Charges from +4 to −2 were calculated, in a supercell of 48 atoms whose images lie 12.2 Å apart. There, at one mean-value k-point, away from Γ, VASP relaxed 27 defect structures with PBEsol, and then, with r²SCAN, the best at each charge that the defect held. A relaxation stops, often at its first step in the second functional, once it is predicted to gain under 4 meV more in the first or 8 meV in the second, and that gain is counted. One that runs out of steps may have up to 50 meV left. The size correction (after Kumagai and Oba) uses a static permittivity of 23 to 26 by axis."], "caution": "Some of these results are doubtful; see the notes after them.", "values": {"host_band_gap_eV": 0.86, "stable_charges": [2, 1, 0, -1], "transition_levels": [{"charges": "+2/+1", "above_valence_band_eV": 0.26, "below_conduction_band_eV": 0.59}, {"charges": "+1/0", "above_valence_band_eV": 0.69, "below_conduction_band_eV": 0.17}, {"charges": "0/-1", "above_valence_band_eV": 0.78, "below_conduction_band_eV": 0.07}], "formation_energy_with_fermi_level_at_valence_band_top_eV": {"+4": 1.57, "+3": 1.41, "+2": 1.01, "+1": 1.27, "0": 1.96, "-1": 2.74, "-2": 3.66}, "formation_energy_with_fermi_level_in_mid_gap_eV": 1.7, "growth_for_these_energies": {"favours_the_defect": "most", "chemical_potentials_from_elements_at_0_K_eV": {"Si": -0.67}, "in_equilibrium_with": ["solid CaSi from the Materials Project", "solid SrSi from the Materials Project"]}, "opposite_growth": {"chemical_potentials_from_elements_at_0_K_eV": {"Si": -1.64}, "in_equilibrium_with": ["elemental Ca", "elemental Sr"], "adds_to_formation_energy_eV": 0.97}, "unpaired_electrons": {"+2": 0, "+1": 1, "0": 0, "-1": 1}, "capture_of_a_carrier": {"charge_before": 2, "captures": "electron", "zero_phonon_line_eV": 0.59, "relaxation_energy_eV": 0.13, "mean_phonon_energy_meV": null, "huang_rhys_factor": null, "classical_barrier_to_nonradiative_capture_eV": null, "emission_peak_if_radiative_eV": 0.46, "emission_width_at_300_K_eV": 0.19}}, "structure": {"cell": {"a": 8.098, "b": 4.933, "c": 9.097}, "sites": [["Sr", "4c", 0.0222, 0.25, 0.1794], ["Ca", "4c", 0.1475, 0.25, 0.5744], ["Si", "4c", 0.2681, 0.25, 0.895]], "relaxed_in": "r²SCAN", "starting_structure": "a measured one from the Crystallography Open Database"}, "ground_state": {"method": "r²SCAN", "program": "our DFT code", "energy_above_hull_meV_per_atom": 0, "magnetic_order": "none"}, "notes_on_the_results": {"notes": ["Aligned by the mean electrostatic potential, HSE06's valence-band top lies 0.15 eV below r²SCAN's, and its conduction-band bottom 0.01 eV above r²SCAN's, whose gap is 0.69 eV with the supercell's settings. Unless it is said below, a deep level stays put while those edges move, so its depth changes by that edge's shift.", "At a charge of +2, it has 2 Si at 2.33 to 2.41 Å and 1 Ca at 2.83 Å. At a charge of +1, with one unpaired electron and 35% of the atoms' spin on one Si, it has 2 Si at 2.37 to 2.44 Å and 1 Ca at 2.83 Å. At a charge of 0, it has 2 Si at 2.40 to 2.48 Å, 2 Ca at 2.81 to 2.92 Å and 2 Sr at 2.90 Å. At a charge of −1, with one unpaired electron and 44% of the atoms' spin on two Si, it has 1 Si at 2.28 Å, and one Si atom has moved 0.9 Å away from it.", "At a charge of +4 it or the atoms near it can rearrange, but the best such structure that was found misses being stable by 0.56 eV where it comes nearest: it has 3 Si at 2.37 to 2.45 Å and 1 Ca at 2.86 Å, and one Ca atom has moved 1.9 Å away from it.", "From its element at 0 K, whatever else that would form, it costs 0.67 eV less.", "At a charge of +2 the defect can capture an electron from the conduction-band bottom, which frees 0.59 eV. The atoms then move, by 1.1 amu^½ Å in mass-weighted distance, and give 0.13 eV to phonons, so the emission peaks at 0.46 eV. Of that relaxation, 0.07 eV is the correction for the cell's size, mostly for the ions' polarisation beyond it. The motion and its forces are only those within the cell. They relax too little within the cell for the phonons' energy to be told from noise, but by a classical estimate the band is 0.19 eV wide at half its height at 300 K. As it came, that energy is 25 meV, for a Huang–Rhys factor of 5.2, which is only for information. The two states' parabolas cross 0.42 eV up, which is the classical barrier to capture without light. Any error in HSE06's gap passes into these energies. With so little relaxation the barrier can't be told from noise either. In our tests in GaN, this method's emission peaks were 0.15 to 0.9 eV too low.", "That near the valence-band top, and at so high a charge, (+2/+1) may not lie in the gap at all, given the error of the correction for the cell's size.", "The size correction reaches 1.6 eV, so the energy at a charge of +4 is less sure. The level (0/−1) lies so near the conduction-band bottom that the charge −1 may not be stable. The charge 0 is stable by only 0.05 eV, which is within this method's error, so it may not be stable at all. Each charge's spin was chosen at a k-point that splits degenerate levels, and in PBEsol unless another came close there, so a higher one may be the true one. Only its likeliest places were calculated, so a lower one may have been missed. Only the nearest neighbours are listed, so longer bonds may be left out.", "The remaining notes are on the crystal's structure and ground state.", "At its size, the gap in r²SCAN is typically 20 to 40% too narrow, by our tests, and can be under half the real one."]}, "run_times": {"this_property": ["Our DFT code, r²SCAN single point (12 atoms, 45 k-points): 8 s on 4 vCPUs (AMD EPYC).", "Our DFT code, HSE06 single point with band energies (12 atoms, 54 k-points, bands at 3 k-points): 2.5 min on 16 vCPUs (AMD EPYC).", "Our DFT code, r²SCAN single point with band energies (12 atoms, 54 k-points, bands at 4 k-points): 9 s on 4 vCPUs (AMD EPYC).", "Our DFT code, r²SCAN DFPT Γ-point phonons, permittivity and Born charges with their ground state (12 atoms, 108 k-points, 500-point k-mesh for the density and further k-points of its own for the field's response): 2.3 min on 16 vCPUs (AMD EPYC).", "pydefect, finite-size charge corrections, 29 runs: 2 to 3 s each on 4 vCPUs (AMD EPYC), summing to 66 s.", "Its runs, timed or not, include those on the perfect crystal, and any on an element, but not those behind its hull of competing phases."]}}